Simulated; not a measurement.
{"stack_from_the_bottom_up": "Mo(110) | about 12 N atoms per nm² | Mo(110)", "subject": "The electrical resistance and the adhesion of a join that holds foreign atoms, such as an etch, a precursor or the air leaves, as at the floor of a via in a chip's wiring.", "series": ["Conductors on both sides of about 12 N atoms per nm² (what changes is the conductor)", "N between two crystals of Mo(110) (what changes is its amount)", "About 12 foreign atoms per nm² between two crystals of Mo(110) (what changes is their element)"], "method": {"structure": "Plane-wave PAW r²SCAN in our DFT code, at 0 K, with a smooth cutoff centred on 510 eV and no spin–orbit coupling. The slab has 87 atoms and 56 Å², with vacuum beyond it and a dipole correction. Its crystals share one plane lattice, at which each bulk was relaxed along the normal. Each lead's outer planes keep that bulk's spacing, and the upper ones move as one block. The rest was relaxed with 14 k-points in the plane and 0.2 eV of Gaussian smearing, without spin.", "search": "The learned potentials PET-MAD-XS and PET-MAD proposed forms, in 720 relaxations and short anneals. Those varied each crystal's translation and twin, the foreign atoms' places, and the number of each lead's atoms at its face (by whole formula units), which come from or go to its bulk. 4 of 4 independent searches ended within 0.01 J/m² of PET-MAD's lowest. r²SCAN relaxed 13 forms, and the lowest that kept both leads' crystals whole is given, whose start PET-MAD had put 0.18 J/m² over its own. The faces, their orientation and the repeat were chosen, and the foreign atoms were kept at the join and from forming a gas's molecules, so their loss wasn't tried.", "resistance": "Landauer transmission at zero bias between two semi-infinite perfect crystals, from plane-wave PAW DFT in our DFT code, in r²SCAN, PBEsol and LAK (the meta-GGA of Lebeda, Aschebrock and Kümmel), all on one structure. The junction's potential comes from a slab of 167 atoms, with about 15 Å or more of each crystal, k-points that span 38 Å or more, a Gaussian smearing of 0.1 eV and no search for lower electronic states. Each crystal's potential comes from a bulk run of its own. The plane waves fade out smoothly around 510 eV in r²SCAN, 480 eV in PBEsol and 570 eV in LAK. The conductance per area, G, is averaged over the electrons' energies at 300 K, with the atoms at rest, and is summed over 100 inequivalent k-points in r²SCAN, on a fixed mesh of 14×14. With G₁ and G₂ the perfect crystals' ballistic conductances, the specific resistance is 1/G − (1/G₁ + 1/G₂)/2, a formula that takes the arriving electrons' directions to be randomised. 1 fΩ m² is 10⁻¹⁵ Ω m².", "adhesion": "The work of separation is the least that was found for a cut at the join, with the foreign atoms free to take any place on either face, so a fast crack may need more. The leads' atoms only relax after each such move, though that can rebuild a face. None comes from or goes to the bulk on parting, so the faces keep any vacancies of the join. The potentials relaxed 1,070 partings, and r²SCAN their best 6. Those came from two independent searches, whose works agreed within 0.01 J/m². They tried other places for the foreign atoms only in cuts that ran among them or within about a plane of the nearest, though then from any depth, and only relaxed the other cuts. Each half keeps the stack's plane lattice, and was shaken and relaxed by r²SCAN, with no other search for reconstructions. The energies are single points with 32 k-points and 0.15 eV of smearing, extrapolated to none, each with a search for lower electronic states, which tries other magnetic orders in r²SCAN only. PBEsol and RPBE use r²SCAN's structures, scaled evenly to their own mean volume of the two leads."}, "checks_and_errors": {"resistance": "This method missed its lab check. On sharp joins of 27 pairs of elemental metals, the main method differed from the resistances measured in cold, mostly sputtered multilayers by a factor of 1.8 on average, with 16 too high, and several off by over threefold. A magnet counted by a quarter of the sum of its two spins' resistances. Without the 4 pairs that mix most in those samples the mean factor was 1.6. Where two pairs' measurements differ by over 75%, it ordered them rightly 83% of the time. Through a layer of h-BN it was many orders of magnitude under the one measurement, whose transferred sheet may not have been in clean contact. We found no usable measurement for a conducting liner, a residue or a compound's join. As a second code, SIESTA with TBtrans repeated 88 of our smaller junctions in PBEsol, on the same structures and by the same formula. Of those, 53 had a liner or residue, and 81 were drawn at random. It gave no result on 2 more. It hadn't finished 2 more. Our DFT code's whole resistance differed from SIESTA's by a median 1.9%, and by at most 17%.", "adhesion": "Works of adhesion missed our lab check, on 12 similar pairs, nearly all with Cu. Clean cells at 0 K differed from the measurements, most of which were made hot, by 99% of their size on average (10 too high).", "our_tests_of_these_stacks": "In 12 stacks, longer leads with refined k-points moved the resistance by under 4%, but by 9% through graphene. In eight, denser k-points moved the work by under 1%. The structure is far less sure. Nearly tied forms have differed twofold in resistance. In ten such joins a repeat of 1.6 to 2 times the area, with nearly the same amount, changed the resistance by a median 11% and by up to 33%. It changed the work by a median 11% and by up to 43%, except that the weakest join's doubled. Those changes include any misses of the searches. In 12 drawn at random, a search of twice the effort from another seed ended over 0.01 J/m² lower twice and higher twice, by up to 0.09 J/m² (about 4% of a typical work). ", "limits": "A join with foreign atoms is in the lowest form that was found with the conductors' faces free to rearrange, and not as a process would leave it. Leads of one conductor are aligned or twinned, so their clean join has no ordinary grain boundary and little or no resistance, whereas two conductors' has its own. The repeat is too small for wide islands. Semilocal functionals can make an oxide or a halide conduct too well."}, "layers_in_r²SCAN": {"lower Mo": {"crystal": "bcc", "surface_cells": 8, "principal_strains_in_the_plane_percent": [0.0, 0.0], "strain_along_the_normal_percent": 0.0}, "N": {"atoms": {"N": 7}, "atoms_per_nm2": 12.5, "range_of_their_heights_A": 0.0}, "upper Mo": {"crystal": "bcc", "surface_cells": 8, "principal_strains_in_the_plane_percent": [0.0, 0.0], "strain_along_the_normal_percent": 0.0, "least_angle_between_its_closest_rows_and_those_of_the_crystal_below_deg": 0}, "the_conductor's_atoms_at_the_join_beyond_two_perfect_faces": 0}, "resistance": {"by_method": {"r²SCAN": {"specific_resistance_fOhm_m2": 1.26, "conductance_per_fOhm_m2": 0.4705, "perfect_crystal's_ballistic_conductance_per_fOhm_m2": 1.16, "percent_of_channels_reflected": 59.4, "change_in_the_resistance_on_every_other_k_point_percent": 2.1}, "PBEsol": {"specific_resistance_fOhm_m2": 1.18, "conductance_per_fOhm_m2": 0.4958, "perfect_crystal's_ballistic_conductance_per_fOhm_m2": 1.19, "percent_of_channels_reflected": 58.5, "change_in_the_resistance_on_every_other_k_point_percent": 1.0}, "LAK": {"specific_resistance_fOhm_m2": 1.35, "conductance_per_fOhm_m2": 0.4452, "perfect_crystal's_ballistic_conductance_per_fOhm_m2": 1.12, "percent_of_channels_reflected": 60.1, "change_in_the_resistance_on_every_other_k_point_percent": 1.9}}, "range_across_methods_as_percent_of_their_mean": 13.6, "what_it_adds_to_a_via_of_10_by_10_nm_in_r²SCAN_ohm": 12.6}, "adhesion": {"the weakest cut": {"work_of_separation_J_m2": {"r²SCAN": 3.22, "PBEsol": 3.61, "RPBE": 2.29}, "N_atoms_on_each_half": {"lower": 3, "upper": 4}, "outer_layers_of_each_relaxed_half_ending_at_its_face": {"lower": "8 Mo / 8 Mo / 3 N", "upper": "8 Mo / 8 Mo / 4 N"}, "work_functions_of_the_parted_faces_in_r²SCAN_eV": {"lower half": 4.94, "upper half": 5.12}}}, "other_low_forms": [{"r²SCAN_energy_over_the_given_form_J_m2": 0.017, "r²SCAN_specific_resistance_fOhm_m2": 1.45}, {"r²SCAN_energy_over_the_given_form_J_m2": 0.031, "r²SCAN_specific_resistance_fOhm_m2": 1.39}], "with_copper_for_comparison": {"Cu(111) | about 12 N atoms per nm² | Cu(111)": {"specific_resistance_fOhm_m2": {"r²SCAN": 3.41, "PBEsol": 3.18, "LAK": 3.6}, "work_of_separation_J_m2": {"r²SCAN": 1.8, "PBEsol": 1.77, "RPBE": 1.11}, "notes": ["On parting, 14 Cu of the leads moved by over 1 Å (up to 3.0), and the work includes whatever that rebuilding gains."]}}, "bonds_and_charges_in_r²SCAN": {"N": {"its_atoms": {"N": {"atoms": 7, "mean_bader_charge_e": -1.43}}, "their_neighbours": {"N-N": {"shortest_A": 2.7}, "N-Mo": {"shortest_A": 2.1, "within_2.59_A": {"for_each_atom": 6.0, "mean_A": 2.18}}}, "the_leads'_atoms_that_it_touches_beyond_that_range": {"Mo": {"atoms": 16, "mean_bader_charge_e": 0.6}}}, "the leads' deeper relaxed planes": {"lower Mo": {"Mo": {"atoms": 16, "mean_bader_charge_e": 0.02}}, "upper Mo": {"Mo": {"atoms": 16, "mean_bader_charge_e": 0.02}}}, "net_bader_charge_e_per_nm2": {"N": -17.8}}, "notes": ["From the bottom up, the repeat's layers of atoms around the N are 8 Mo / 8 Mo / 7 N / 8 Mo / 8 Mo, with 2.2, 1.4, 1.4 and 2.2 Å between their mean heights. The plane there that the fewest bonds between the leads' atoms cross has 45% as many as in the lower crystal, counting a bond as fading from 2.81 to 3.14 Å."], "structure": {"about": "The relaxed slab. Its first 16 atoms and its next 16 are perfect crystal, which the lower and the upper lead continue.", "cell_A": [[7.7178, 0.0, 0.0], [2.5726, 7.2764, 0.0], [0.0, 0.0, 34.0]], "atoms_A": [["Mo", 5.145, 3.638, 8.728], ["Mo", 5.145, 6.367, 8.728], ["Mo", 2.573, 1.819, 8.728], ["Mo", 2.573, 4.548, 8.728], ["Mo", 0.0, 0.0, 8.728], ["Mo", 7.718, 2.729, 8.728], ["Mo", 7.718, 5.457, 8.728], ["Mo", 5.145, 0.91, 8.728], ["Mo", 6.432, 4.548, 6.5], ["Mo", 3.859, 0.0, 6.5], ["Mo", 3.859, 2.729, 6.5], ["Mo", 3.859, 5.457, 6.5], ["Mo", 1.286, 0.91, 6.5], ["Mo", 1.286, 3.638, 6.5], ["Mo", 9.004, 6.367, 6.5], ["Mo", 6.432, 1.819, 6.5], ["Mo", 5.145, 3.638, 24.966], ["Mo", 5.145, 6.366, 24.966], ["Mo", 2.573, 1.819, 24.966], ["Mo", 2.573, 4.547, 24.966], ["Mo", 0.0, 0.0, 24.966], ["Mo", 7.718, 2.728, 24.966], ["Mo", 7.718, 5.457, 24.966], ["Mo", 5.145, 0.909, 24.966], ["Mo", 3.859, 2.728, 27.194], ["Mo", 3.859, 5.457, 27.194], ["Mo", 1.286, 0.909, 27.194], ["Mo", 1.286, 3.638, 27.194], ["Mo", 9.004, 6.366, 27.194], ["Mo", 6.432, 1.819, 27.194], ["Mo", 6.432, 4.547, 27.194], ["Mo", 3.859, 0.0, 27.194], ["Mo", 1.314, 0.87, 15.436], ["Mo", 1.392, 3.604, 15.388], ["Mo", 9.053, 6.279, 15.432], ["Mo", 6.427, 1.706, 15.388], ["Mo", 6.547, 4.386, 15.481], ["Mo", 6.469, 7.167, 15.435], ["Mo", 3.926, 2.654, 15.433], ["Mo", 3.947, 5.382, 15.435], ["Mo", 2.587, 1.793, 13.177], ["Mo", 2.585, 4.528, 13.192], ["Mo", 2.592, 7.254, 13.177], ["Mo", 7.738, 2.7, 13.183], ["Mo", 7.728, 5.442, 13.184], ["Mo", 5.159, 0.892, 13.193], ["Mo", 5.157, 3.624, 13.183], ["Mo", 5.164, 6.341, 13.206], ["Mo", 3.859, 2.726, 10.959], ["Mo", 3.86, 5.455, 10.946], ["Mo", 1.29, 0.905, 10.955], ["Mo", 1.283, 3.638, 10.952], ["Mo", 9.006, 6.366, 10.959], ["Mo", 6.432, 1.822, 10.952], ["Mo", 6.431, 4.548, 10.954], ["Mo", 3.86, -0.002, 10.945], ["Mo", 9.052, 6.279, 18.261], ["Mo", 6.427, 1.706, 18.305], ["Mo", 6.546, 4.385, 18.213], ["Mo", 6.469, 7.167, 18.258], ["Mo", 3.926, 2.654, 18.261], ["Mo", 3.947, 5.382, 18.258], ["Mo", 1.313, 0.87, 18.257], ["Mo", 1.392, 3.604, 18.305], ["Mo", 7.728, 5.442, 20.51], ["Mo", 5.159, 0.892, 20.5], ["Mo", 5.157, 3.623, 20.51], ["Mo", 5.164, 6.341, 20.488], ["Mo", 2.587, 1.793, 20.516], ["Mo", 2.585, 4.528, 20.501], ["Mo", 2.592, 7.254, 20.516], ["Mo", 7.738, 2.699, 20.511], ["Mo", 6.431, 4.547, 22.74], ["Mo", 3.86, -0.003, 22.748], ["Mo", 3.859, 2.725, 22.735], ["Mo", 3.86, 5.455, 22.748], ["Mo", 1.29, 0.905, 22.738], ["Mo", 1.283, 3.637, 22.741], ["Mo", 9.006, 6.365, 22.735], ["Mo", 6.432, 1.821, 22.742], ["N", 4.837, 4.085, 16.847], ["N", 2.24, 5.007, 16.847], ["N", 2.18, 2.313, 16.847], ["N", 4.822, 1.375, 16.847], ["N", 7.384, 0.533, 16.847], ["N", 7.399, 5.897, 16.847], ["N", 4.811, 6.838, 16.847]]}, "run_times": ["r²SCAN relaxation of a bulk crystal, in our DFT code (1 atoms): 5 s on 8 vCPUs (AMD EPYC).", "r²SCAN relaxation of the bulk crystals on their common plane lattice, in our DFT code (1 atoms): 7 s on 8 vCPUs (AMD EPYC).", "search for the stack's forms with the learned potentials PET-MAD-XS and PET-MAD, 4 runs (87 atoms): 1,068 to 1,522 s each on 16 vCPUs (AMD EPYC).", "r²SCAN relaxation of the stack, in our DFT code, 13 runs (85 to 87 atoms): 18 to 27 s each on one H200.", "r²SCAN single point of a strained bulk crystal, in our DFT code (1 atoms): 11 s on 16 vCPUs (AMD EPYC).", "r²SCAN single point, in our DFT code, 5 runs (43 to 87 atoms): 22 to 45 s each on one H200.", "search for the weakest cut with the learned potentials PET-MAD-XS and PET-MAD, 2 runs (87 atoms): 252 to 508 s each on 16 vCPUs (AMD EPYC, Intel Xeon).", "r²SCAN relaxation of one of the parted halves, in our DFT code, 12 runs (42 to 45 atoms): 8 to 13 s each on one H200.", "PBEsol relaxation of a bulk crystal, in our DFT code (1 atoms): 5 s on 8 vCPUs (AMD EPYC).", "PBEsol single point, in our DFT code, 3 runs (43 to 87 atoms): 13 to 23 s each on one H200.", "RPBE relaxation of a bulk crystal, in our DFT code (1 atoms): 5 s on 8 vCPUs (AMD EPYC).", "RPBE single point, in our DFT code, 3 runs (43 to 87 atoms): 14 to 28 s each on one H200.", "r²SCAN transmission in our DFT code, 3 runs (167 atoms): 72 to 80 s each on one H200.", "PBEsol transmission in our DFT code (167 atoms): 67 s on one H200.", "LAK transmission in our DFT code (167 atoms): 85 s on one H200."]}